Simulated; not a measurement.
{"series": "Core levels of the products of the adsorption of Al(NMe2)3 on hydroxylated amorphous oxides", "what_changes": "the oxide", "about": "These values are gathered from the members' own records, and the series may have further members that aren't given here. A pair of members is compared in the methods that have both. The methods disagree on it if two put it in opposite orders, each by more than any stated margin, and it's otherwise too close to tell if one is within that margin. Signs are counted likewise. A percentage is null where the mean size is within the margin. Agreement between methods doesn't show that they're right.", "quantities": [{"quantity": "Al 2p3/2 binding energy from the clean face's vacuum level, in eV", "methods_and_checks": ["Plane-wave PAW DFT in VASP 6.6.1, as the difference of total energies with and without a core hole, corrected on a surface for the hole's periodic images. Each functional takes the same structure, which r²SCAN+rVV10 in our DFT code relaxed, mostly from a learned potential's proposal. Each element's binding energies are tied to one measured line, so the functionals' agreement on their size shows little, and it's their changes between members that test them. The runs have a frozen core, and on our test molecules r²SCAN's 2p shifts of Al, Si, P and S were on average 6 to 7% larger than all-electron PySCF's, by up to 0.6 eV, and some metals' were off by as large a share or more. A small shift whose initial- and final-state parts nearly cancel can be off by a larger one. A member with unlike atoms of an element gives the sort that its note names. Unless the quantity names an element, that atom can be of another element from one member to the next, as the one that binds comes first. Outside metals each face has its own zero, its vacuum level, so a change of binding energy between faces includes that of their potentials, and spectra wouldn't show it as it stands. Members can differ in their site and coverage, and their own records have the known errors."], "members": [{"member": "amorphous Al₂O₃ with 7.2 OH per nm²", "note": "2p3/2 of Al in C6H19AlN3, bonded to 3 N, and to O of the surface; its sort is unchecked against measurements", "r²SCAN": 79.26, "HSE06": 79.24, "PBEsol": 79.05}, {"member": "amorphous SiO₂ with 4.1 OH per nm²", "note": "2p3/2 of Al in C6H20AlN3, bonded to 3 N, and to O of the surface; its sort is unchecked against measurements", "r²SCAN": 79.9, "HSE06": 79.89, "PBEsol": 79.7}, {"member": "amorphous HfO₂ with 6.7 OH per nm²", "note": "2p3/2 of Al in C6H19AlN3, bonded to 3 N, and to O of the surface; its sort is unchecked against measurements", "r²SCAN": 78.72, "HSE06": 78.73, "PBEsol": 78.51}], "agreement": {"margin": 0.1, "all methods": {"on_each_member's_sign": {"agree": 3, "disagree": 0}, "on_each_pair's_order": {"agree": 3, "disagree": 0}}, "HSE06 against r²SCAN": {"on_each_member's_sign": {"agree": 3, "disagree": 0}, "on_each_pair's_order": {"agree": 3, "disagree": 0}, "mean_difference": -0.00667, "mean_absolute_difference_as_percent_of_the_mean_size": 0.0, "mean_absolute_difference_in_changes_between_members_as_percent_of_their_mean_size": 2.5}, "PBEsol against r²SCAN": {"on_each_member's_sign": {"agree": 3, "disagree": 0}, "on_each_pair's_order": {"agree": 3, "disagree": 0}, "mean_difference": -0.207, "mean_absolute_difference_as_percent_of_the_mean_size": 0.3, "mean_absolute_difference_in_changes_between_members_as_percent_of_their_mean_size": 0.8}}}, {"quantity": "shift from free Al(NMe2)3's Al bonded to 3 N, in eV", "methods_and_checks": ["Plane-wave PAW DFT in VASP 6.6.1, as the difference of total energies with and without a core hole, corrected on a surface for the hole's periodic images. Each functional takes the same structure, which r²SCAN+rVV10 in our DFT code relaxed, mostly from a learned potential's proposal. Each element's binding energies are tied to one measured line, so the functionals' agreement on their size shows little, and it's their changes between members that test them. The runs have a frozen core, and on our test molecules r²SCAN's 2p shifts of Al, Si, P and S were on average 6 to 7% larger than all-electron PySCF's, by up to 0.6 eV, and some metals' were off by as large a share or more. A small shift whose initial- and final-state parts nearly cancel can be off by a larger one. A member with unlike atoms of an element gives the sort that its note names. Unless the quantity names an element, that atom can be of another element from one member to the next, as the one that binds comes first. Outside metals each face has its own zero, its vacuum level, so a change of binding energy between faces includes that of their potentials, and spectra wouldn't show it as it stands. Members can differ in their site and coverage, and their own records have the known errors."], "members": [{"member": "amorphous Al₂O₃ with 7.2 OH per nm²", "note": "2p3/2 of Al in C6H19AlN3, bonded to 3 N, and to O of the surface; counted from free Al(NMe2)3's Al bonded to 3 N; its sort is unchecked against measurements", "r²SCAN": 0.58, "HSE06": 0.56, "PBEsol": 0.49}, {"member": "amorphous SiO₂ with 4.1 OH per nm²", "note": "2p3/2 of Al in C6H20AlN3, bonded to 3 N, and to O of the surface; counted from free Al(NMe2)3's Al bonded to 3 N; its sort is unchecked against measurements", "r²SCAN": 1.23, "HSE06": 1.21, "PBEsol": 1.14}, {"member": "amorphous HfO₂ with 6.7 OH per nm²", "note": "2p3/2 of Al in C6H19AlN3, bonded to 3 N, and to O of the surface; counted from free Al(NMe2)3's Al bonded to 3 N; its sort is unchecked against measurements", "r²SCAN": 0.05, "HSE06": 0.05, "PBEsol": -0.05}], "agreement": {"margin": 0.1, "all methods": {"on_each_member's_sign": {"agree": 2, "disagree": 0, "too_close_to_tell": 1}, "on_each_pair's_order": {"agree": 3, "disagree": 0}}, "HSE06 against r²SCAN": {"on_each_member's_sign": {"agree": 2, "disagree": 0, "too_close_to_tell": 1}, "on_each_pair's_order": {"agree": 3, "disagree": 0}, "mean_difference": -0.0133, "mean_absolute_difference_as_percent_of_the_mean_size": 2.2, "mean_absolute_difference_in_changes_between_members_as_percent_of_their_mean_size": 1.7}, "PBEsol against r²SCAN": {"on_each_member's_sign": {"agree": 2, "disagree": 0, "too_close_to_tell": 1}, "on_each_pair's_order": {"agree": 3, "disagree": 0}, "mean_difference": -0.0933, "mean_absolute_difference_as_percent_of_the_mean_size": 15.1, "mean_absolute_difference_in_changes_between_members_as_percent_of_their_mean_size": 0.8}}}, {"quantity": "N 1s binding energy from the clean face's vacuum level, in eV", "methods_and_checks": ["Plane-wave PAW DFT in VASP 6.6.1, as the difference of total energies with and without a core hole, corrected on a surface for the hole's periodic images. Each functional takes the same structure, which r²SCAN+rVV10 in our DFT code relaxed, mostly from a learned potential's proposal. Each element's binding energies are tied to one measured line, so the functionals' agreement on their size shows little, and it's their changes between members that test them. The runs have a frozen core, and on our test molecules r²SCAN's 2p shifts of Al, Si, P and S were on average 6 to 7% larger than all-electron PySCF's, by up to 0.6 eV, and some metals' were off by as large a share or more. A small shift whose initial- and final-state parts nearly cancel can be off by a larger one. A member with unlike atoms of an element gives the sort that its note names. Unless the quantity names an element, that atom can be of another element from one member to the next, as the one that binds comes first. Outside metals each face has its own zero, its vacuum level, so a change of binding energy between faces includes that of their potentials, and spectra wouldn't show it as it stands. Members can differ in their site and coverage, and their own records have the known errors."], "members": [{"member": "amorphous Al₂O₃ with 7.2 OH per nm²", "note": "1s of N in C6H19AlN3, bonded to 2 C and Al, and to Al of the surface; its sort is unchecked against measurements", "r²SCAN": 404.14, "HSE06": 404.21, "PBEsol": 404.23}, {"member": "amorphous SiO₂ with 4.1 OH per nm²", "note": "1s of N in C6H20AlN3, bonded to H, 2 C and Al; the mean of 1 at 406.05 and 1 at 406.71 in r²SCAN; its sort is unchecked against measurements", "r²SCAN": 406.38, "HSE06": 406.49, "PBEsol": 406.4}, {"member": "amorphous HfO₂ with 6.7 OH per nm²", "note": "1s of N in C6H19AlN3, bonded to 2 C and Al, and to Hf of the surface; its sort is unchecked against measurements", "r²SCAN": 403.6, "HSE06": 403.7, "PBEsol": 403.7}], "agreement": {"margin": 0.1, "all methods": {"on_each_member's_sign": {"agree": 3, "disagree": 0}, "on_each_pair's_order": {"agree": 3, "disagree": 0}}, "HSE06 against r²SCAN": {"on_each_member's_sign": {"agree": 3, "disagree": 0}, "on_each_pair's_order": {"agree": 3, "disagree": 0}, "mean_difference": 0.0933, "mean_absolute_difference_as_percent_of_the_mean_size": 0.0, "mean_absolute_difference_in_changes_between_members_as_percent_of_their_mean_size": 1.4}, "PBEsol against r²SCAN": {"on_each_member's_sign": {"agree": 3, "disagree": 0}, "on_each_pair's_order": {"agree": 3, "disagree": 0}, "mean_difference": 0.07, "mean_absolute_difference_as_percent_of_the_mean_size": 0.0, "mean_absolute_difference_in_changes_between_members_as_percent_of_their_mean_size": 2.9}}}, {"quantity": "shift from free Al(NMe2)3's N bonded to 2 C and Al, in eV", "methods_and_checks": ["Plane-wave PAW DFT in VASP 6.6.1, as the difference of total energies with and without a core hole, corrected on a surface for the hole's periodic images. Each functional takes the same structure, which r²SCAN+rVV10 in our DFT code relaxed, mostly from a learned potential's proposal. Each element's binding energies are tied to one measured line, so the functionals' agreement on their size shows little, and it's their changes between members that test them. The runs have a frozen core, and on our test molecules r²SCAN's 2p shifts of Al, Si, P and S were on average 6 to 7% larger than all-electron PySCF's, by up to 0.6 eV, and some metals' were off by as large a share or more. A small shift whose initial- and final-state parts nearly cancel can be off by a larger one. A member with unlike atoms of an element gives the sort that its note names. Unless the quantity names an element, that atom can be of another element from one member to the next, as the one that binds comes first. Outside metals each face has its own zero, its vacuum level, so a change of binding energy between faces includes that of their potentials, and spectra wouldn't show it as it stands. Members can differ in their site and coverage, and their own records have the known errors."], "members": [{"member": "amorphous Al₂O₃ with 7.2 OH per nm²", "note": "1s of N in C6H19AlN3, bonded to 2 C and Al, and to Al of the surface; counted from free Al(NMe2)3's N bonded to 2 C and Al; its sort is unchecked against measurements", "r²SCAN": 0.71, "HSE06": 0.76, "PBEsol": 0.64}, {"member": "amorphous SiO₂ with 4.1 OH per nm²", "note": "1s of N in C6H20AlN3, bonded to H, 2 C and Al; the mean of 1 at 2.62 and 1 at 3.28 in r²SCAN; counted from free Al(NMe2)3's N bonded to 2 C and Al; its sort is unchecked against measurements", "r²SCAN": 2.95, "HSE06": 3.04, "PBEsol": 2.81}, {"member": "amorphous HfO₂ with 6.7 OH per nm²", "note": "1s of N in C6H19AlN3, bonded to 2 C and Al, and to Hf of the surface; counted from free Al(NMe2)3's N bonded to 2 C and Al; its sort is unchecked against measurements", "r²SCAN": 0.17, "HSE06": 0.25, "PBEsol": 0.1}], "agreement": {"margin": 0.1, "all methods": {"on_each_member's_sign": {"agree": 2, "disagree": 0, "too_close_to_tell": 1}, "on_each_pair's_order": {"agree": 3, "disagree": 0}}, "HSE06 against r²SCAN": {"on_each_member's_sign": {"agree": 3, "disagree": 0}, "on_each_pair's_order": {"agree": 3, "disagree": 0}, "mean_difference": 0.0733, "mean_absolute_difference_as_percent_of_the_mean_size": 5.7, "mean_absolute_difference_in_changes_between_members_as_percent_of_their_mean_size": 1.4}, "PBEsol against r²SCAN": {"on_each_member's_sign": {"agree": 2, "disagree": 0, "too_close_to_tell": 1}, "on_each_pair's_order": {"agree": 3, "disagree": 0}, "mean_difference": -0.0933, "mean_absolute_difference_as_percent_of_the_mean_size": 7.3, "mean_absolute_difference_in_changes_between_members_as_percent_of_their_mean_size": 2.5}}}, {"quantity": "C 1s binding energy from the clean face's vacuum level, in eV", "methods_and_checks": ["Plane-wave PAW DFT in VASP 6.6.1, as the difference of total energies with and without a core hole, corrected on a surface for the hole's periodic images. Each functional takes the same structure, which r²SCAN+rVV10 in our DFT code relaxed, mostly from a learned potential's proposal. Each element's binding energies are tied to one measured line, so the functionals' agreement on their size shows little, and it's their changes between members that test them. The runs have a frozen core, and on our test molecules r²SCAN's 2p shifts of Al, Si, P and S were on average 6 to 7% larger than all-electron PySCF's, by up to 0.6 eV, and some metals' were off by as large a share or more. A small shift whose initial- and final-state parts nearly cancel can be off by a larger one. A member with unlike atoms of an element gives the sort that its note names. Unless the quantity names an element, that atom can be of another element from one member to the next, as the one that binds comes first. Outside metals each face has its own zero, its vacuum level, so a change of binding energy between faces includes that of their potentials, and spectra wouldn't show it as it stands. Members can differ in their site and coverage, and their own records have the known errors."], "members": [{"member": "amorphous Al₂O₃ with 7.2 OH per nm²", "note": "1s of C in C6H19AlN3, bonded to 3 H and N; the mean of 4 at 291.20 and 2 at 291.86 in r²SCAN; its sort is unchecked against measurements", "r²SCAN": 291.42, "HSE06": 291.48, "PBEsol": 291.32}, {"member": "amorphous SiO₂ with 4.1 OH per nm²", "note": "1s of C in C6H20AlN3, bonded to 3 H and N; the mean of 2 at 291.08 and 4 at 291.87 in r²SCAN; its sort is unchecked against measurements", "r²SCAN": 291.61, "HSE06": 291.64, "PBEsol": 291.51}, {"member": "amorphous HfO₂ with 6.7 OH per nm²", "note": "1s of C in C6H19AlN3, bonded to 3 H and N; its sort is unchecked against measurements", "r²SCAN": 290.92, "HSE06": 291.0, "PBEsol": 290.82}], "agreement": {"margin": 0.1, "all methods": {"on_each_member's_sign": {"agree": 3, "disagree": 0}, "on_each_pair's_order": {"agree": 3, "disagree": 0}}, "HSE06 against r²SCAN": {"on_each_member's_sign": {"agree": 3, "disagree": 0}, "on_each_pair's_order": {"agree": 3, "disagree": 0}, "mean_difference": 0.0567, "mean_absolute_difference_as_percent_of_the_mean_size": 0.0, "mean_absolute_difference_in_changes_between_members_as_percent_of_their_mean_size": 7.2}, "PBEsol against r²SCAN": {"on_each_member's_sign": {"agree": 3, "disagree": 0}, "on_each_pair's_order": {"agree": 3, "disagree": 0}, "mean_difference": -0.1, "mean_absolute_difference_as_percent_of_the_mean_size": 0.0, "mean_absolute_difference_in_changes_between_members_as_percent_of_their_mean_size": 0.0}}}, {"quantity": "shift from free Al(NMe2)3's C bonded to 3 H and N, in eV", "methods_and_checks": ["Plane-wave PAW DFT in VASP 6.6.1, as the difference of total energies with and without a core hole, corrected on a surface for the hole's periodic images. Each functional takes the same structure, which r²SCAN+rVV10 in our DFT code relaxed, mostly from a learned potential's proposal. Each element's binding energies are tied to one measured line, so the functionals' agreement on their size shows little, and it's their changes between members that test them. The runs have a frozen core, and on our test molecules r²SCAN's 2p shifts of Al, Si, P and S were on average 6 to 7% larger than all-electron PySCF's, by up to 0.6 eV, and some metals' were off by as large a share or more. A small shift whose initial- and final-state parts nearly cancel can be off by a larger one. A member with unlike atoms of an element gives the sort that its note names. Unless the quantity names an element, that atom can be of another element from one member to the next, as the one that binds comes first. Outside metals each face has its own zero, its vacuum level, so a change of binding energy between faces includes that of their potentials, and spectra wouldn't show it as it stands. Members can differ in their site and coverage, and their own records have the known errors."], "members": [{"member": "amorphous Al₂O₃ with 7.2 OH per nm²", "note": "1s of C in C6H19AlN3, bonded to 3 H and N; the mean of 4 at 0.15 and 2 at 0.82 in r²SCAN; counted from free Al(NMe2)3's C bonded to 3 H and N; its sort is unchecked against measurements", "r²SCAN": 0.37, "HSE06": 0.42, "PBEsol": 0.29}, {"member": "amorphous SiO₂ with 4.1 OH per nm²", "note": "1s of C in C6H20AlN3, bonded to 3 H and N; the mean of 2 at 0.04 and 4 at 0.82 in r²SCAN; counted from free Al(NMe2)3's C bonded to 3 H and N; its sort is unchecked against measurements", "r²SCAN": 0.56, "HSE06": 0.58, "PBEsol": 0.48}, {"member": "amorphous HfO₂ with 6.7 OH per nm²", "note": "1s of C in C6H19AlN3, bonded to 3 H and N; counted from free Al(NMe2)3's C bonded to 3 H and N; its sort is unchecked against measurements", "r²SCAN": -0.13, "HSE06": -0.06, "PBEsol": -0.22}], "agreement": {"margin": 0.1, "all methods": {"on_each_member's_sign": {"agree": 2, "disagree": 0, "too_close_to_tell": 1}, "on_each_pair's_order": {"agree": 3, "disagree": 0}}, "HSE06 against r²SCAN": {"on_each_member's_sign": {"agree": 2, "disagree": 0, "too_close_to_tell": 1}, "on_each_pair's_order": {"agree": 3, "disagree": 0}, "mean_difference": 0.0467, "mean_absolute_difference_as_percent_of_the_mean_size": 13.2, "mean_absolute_difference_in_changes_between_members_as_percent_of_their_mean_size": 7.2}, "PBEsol against r²SCAN": {"on_each_member's_sign": {"agree": 3, "disagree": 0}, "on_each_pair's_order": {"agree": 3, "disagree": 0}, "mean_difference": -0.0833, "mean_absolute_difference_as_percent_of_the_mean_size": 23.6, "mean_absolute_difference_in_changes_between_members_as_percent_of_their_mean_size": 1.4}}}, {"quantity": "shift from the substrate's own line, of a surface atom that the species has changed, in eV", "methods_and_checks": ["Plane-wave PAW DFT in VASP 6.6.1, as the difference of total energies with and without a core hole, corrected on a surface for the hole's periodic images. Each functional takes the same structure, which r²SCAN+rVV10 in our DFT code relaxed, mostly from a learned potential's proposal. Each element's binding energies are tied to one measured line, so the functionals' agreement on their size shows little, and it's their changes between members that test them. The runs have a frozen core, and on our test molecules r²SCAN's 2p shifts of Al, Si, P and S were on average 6 to 7% larger than all-electron PySCF's, by up to 0.6 eV, and some metals' were off by as large a share or more. A small shift whose initial- and final-state parts nearly cancel can be off by a larger one. A member with unlike atoms of an element gives the sort that its note names. Unless the quantity names an element, that atom can be of another element from one member to the next, as the one that binds comes first. Outside metals each face has its own zero, its vacuum level, so a change of binding energy between faces includes that of their potentials, and spectra wouldn't show it as it stands. Members can differ in their site and coverage, and their own records have the known errors."], "members": [{"member": "amorphous Al₂O₃ with 7.2 OH per nm²", "note": "1s of surface O bonded to 2 Al, and to Al of the species; its sort is unchecked against measurements", "r²SCAN": 0.14, "HSE06": 0.12, "PBEsol": 0.18}, {"member": "amorphous SiO₂ with 4.1 OH per nm²", "note": "1s of surface O bonded to Si, and to Al of the species; its sort is unchecked against measurements", "r²SCAN": -0.91, "HSE06": -0.92, "PBEsol": -0.86}, {"member": "amorphous HfO₂ with 6.7 OH per nm²", "note": "4f7/2 of surface Hf bonded to 6 O, and to N of the species; its sort is unchecked against measurements", "r²SCAN": 0.58, "HSE06": 0.62, "PBEsol": 0.52}], "agreement": {"margin": 0.1, "all methods": {"on_each_member's_sign": {"agree": 3, "disagree": 0}, "on_each_pair's_order": {"agree": 3, "disagree": 0}}, "HSE06 against r²SCAN": {"on_each_member's_sign": {"agree": 3, "disagree": 0}, "on_each_pair's_order": {"agree": 3, "disagree": 0}, "mean_difference": 0.00333, "mean_absolute_difference_as_percent_of_the_mean_size": 4.3, "mean_absolute_difference_in_changes_between_members_as_percent_of_their_mean_size": 4.0}, "PBEsol against r²SCAN": {"on_each_member's_sign": {"agree": 3, "disagree": 0}, "on_each_pair's_order": {"agree": 3, "disagree": 0}, "mean_difference": 0.01, "mean_absolute_difference_as_percent_of_the_mean_size": 9.2, "mean_absolute_difference_in_changes_between_members_as_percent_of_their_mean_size": 7.4}}}]}